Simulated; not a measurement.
{"material": "amorphous Y₀.₆Al₀.₄O₁.₅ on Si", "family": "amorphous insulators on silicon, germanium and other cubic channels", "design": {"channel": "Si", "host": "Y", "guest": "Al", "share": 0.4, "nitrogen": 0}, "what": "one cell of amorphous Y₀.₆Al₀.₄O₁.₅", "formula": "Al17Y25O63", "method": "Quenched from the melt with the learned potential PET-MAD, which also gave the vibrations, and relaxed with its cell in r²SCAN (our DFT code). The gap with vibrations is from one snapshot, so its difference from the gap at rest is noisy. A gap is at Γ. It passes over one filled level for every 20 anions, and up to as many empty ones that are spread over fewer than ten atoms. The optical permittivity is from r²SCAN in VASP.", "check_against_measurements": {"summary": "This method failed its check, against internal photoemission from one group on 12 channels and photoemission from seven groups on silicon. Between channels, a change in the insulator's conduction edge over the channel's valence edge was 0.68 eV off (root mean square), where 0.5 was allowed and predicting no change gives 0.70. A change of insulator was 0.69 eV off for electrons, against 0.64, and 0.87 for holes, against 0.92. Without silica, both were about twice as far off as predicting no change. Against internal photoemission, the conduction edges of insulators other than silica lay 0.5 eV too low on silicon, on average, and 0.5 eV too high on germanium. Barriers for holes were 0.7 eV too high on average, and Al₂O₃'s and HfO₂'s on silicon 0.9 to 2.3 eV too high. Nine of the alloy channels weren't compared, SiGe among them. The channel's gap, which the barrier for electrons subtracts, is unchecked, as are the density, the permittivity and the bonds.", "properties": {}}, "caveats": ["By our own rule, a cell is partly crystallised if its cations' strongest Bragg peak is over half a perfect crystal's. Glassy ones have 0.15 to 0.4 of it, and some lie between.", "The hybrid's gaps of these glasses can miss those of real films by about 2 eV either way. Silica's is 9.9 eV against a measured 8.9 (Afanas'ev and Stesmans, 2000)."], "quench_ps": 13.8, "partly_crystallised": false, "density_g_cm3": 4.393, "optical_permittivity_zz": 3.42, "gap_ev": {"r2scan": 4.362, "hse06": 5.376, "dielectric_dependent_pbe0": 6.511, "dielectric_dependent_pbe0_with_vibrations": 6.066}, "cations": {"Al": {"anions_around": 4.294, "median_bond_angstrom": 1.782}, "Y": {"anions_around": 6.88, "median_bond_angstrom": 2.318}}, "largest_force_left_ev_angstrom": 0.017, "structure_from_learned_potential": {"lattice_angstrom": [[11.261, 0.0, 0.0], [0.0, 11.261, 0.0], [0.0, 0.0, 11.261]], "sites_fractional": [["O", 0.392, 0.6024, 0.5432], ["Al", 0.2735, 0.8633, 0.2368], ["Y", 0.4252, 0.3851, 0.2302], ["Y", 0.5705, 0.5777, 0.4409], ["Al", 0.3258, 0.4684, 0.4934], ["Al", 0.0728, 0.0547, 0.2031], ["O", 0.3347, 0.4827, 0.0703], ["O", 0.257, 0.4658, 0.3507], ["O", 0.4603, 0.0696, 0.0447], ["O", 0.5171, 0.9879, 0.5172], ["O", 0.2836, 0.2609, 0.1759], ["O", 0.5358, 0.5812, 0.9578], ["Y", 0.3374, 0.8039, 0.5615], ["Y", 0.4483, 0.0204, 0.3456], ["O", 0.8514, 0.7433, 0.5656], ["Y", 0.2261, 0.285, 0.7604], ["Al", 0.4905, 0.1201, 0.8899], ["Y", 0.9885, 0.0112, 0.9311], ["Al", 0.7293, 0.8199, 0.8895], ["Al", 0.6007, 0.0844, 0.6053], ["O", 0.7509, 0.2667, 0.72], ["O", 0.318, 0.4682, 0.8221], ["O", 0.0598, 0.1535, 0.0805], ["O", 0.2036, 0.9798, 0.1563], ["O", 0.2466, 0.712, 0.2326], ["Al", 0.6281, 0.8382, 0.2773], ["Y", 0.8152, 0.3528, 0.3794], ["O", 0.5142, 0.2121, 0.3095], ["O", 0.1429, 0.8645, 0.8891], ["Y", 0.1349, 0.3217, 0.2815], ["O", 0.523, 0.554, 0.2487], ["O", 0.6359, 0.644, 0.6166], ["Y", 0.9649, 0.7027, 0.9208], ["O", 0.5492, 0.0674, 0.7522], ["O", 0.28, 0.9152, 0.3874], ["Y", 0.4195, 0.6578, 0.1262], ["O", 0.7435, 0.0415, 0.5585], ["Y", 0.8926, 0.1216, 0.6646], ["Y", 0.6783, 0.8322, 0.5556], ["O", 0.2274, 0.4113, 0.5964], ["O", 0.9584, 0.9629, 0.7545], ["O", 0.7891, 0.491, 0.248], ["O", 0.0847, 0.1407, 0.3308], ["Y", 0.0094, 0.8346, 0.6174], ["Y", 0.9714, 0.3149, 0.0056], ["O", 0.949, 0.9661, 0.2118], ["O", 0.8838, 0.1713, 0.8891], ["O", 0.0005, 0.6771, 0.7403], ["O", 0.3587, 0.7777, 0.986], ["Y", 0.1367, 0.6218, 0.3633], ["Y", 0.6296, 0.1708, 0.1519], ["O", 0.7877, 0.1997, 0.263], ["O", 0.2203, 0.9449, 0.6482], ["O", 0.093, 0.216, 0.6259], ["Y", 0.154, 0.5718, 0.6922], ["Al", 0.9276, 0.54, 0.1991], ["O", 0.6156, 0.9941, 0.2463], ["Al", 0.4456, 0.9088, 0.0205], ["Y", 0.8603, 0.7962, 0.1886], ["O", 0.4242, 0.8707, 0.1816], ["O", 0.9873, 0.9948, 0.5084], ["O", 0.7085, 0.4376, 0.5224], ["Y", 0.4852, 0.6175, 0.7465], ["O", 0.5697, 0.3596, 0.105], ["O", 0.9847, 0.4535, 0.6612], ["O", 0.5636, 0.4294, 0.7437], ["O", 0.778, 0.6732, 0.8554], ["O", 0.0234, 0.4237, 0.1607], ["O", 0.3363, 0.1685, 0.4617], ["O", 0.9766, 0.6638, 0.2785], ["Al", 0.2318, 0.4831, 0.9548], ["Y", 0.824, 0.5909, 0.6722], ["Al", 0.0162, 0.3424, 0.5565], ["Y", 0.4903, 0.3926, 0.9253], ["O", 0.1375, 0.3607, 0.9211], ["O", 0.3821, 0.9722, 0.8635], ["O", 0.7922, 0.3851, 0.9626], ["O", 0.7698, 0.8595, 0.3522], ["O", 0.1544, 0.7027, 0.5355], ["O", 0.3777, 0.2295, 0.881], ["O", 0.458, 0.4024, 0.4441], ["O", 0.5678, 0.2326, 0.5689], ["O", 0.1682, 0.1036, 0.8558], ["Al", 0.7521, 0.2609, 0.8747], ["Al", 0.2426, 0.7434, 0.8934], ["Al", 0.466, 0.2495, 0.4545], ["Y", 0.1677, 0.0743, 0.4988], ["O", 0.5816, 0.8729, 0.9404], ["O", 0.4848, 0.8107, 0.6856], ["O", 0.2892, 0.7072, 0.7501], ["O", 0.0165, 0.4166, 0.4133], ["O", 0.8572, 0.8633, 0.9809], ["O", 0.8828, 0.6175, 0.0721], ["Al", 0.5401, 0.9118, 0.7866], ["Al", 0.2315, 0.9706, 0.8022], ["O", 0.1539, 0.6185, 0.9364], ["O", 0.5494, 0.7736, 0.399], ["Al", 0.6475, 0.351, 0.6392], ["Y", 0.8482, 0.0429, 0.3767], ["Y", 0.2648, 0.143, 0.0336], ["Y", 0.6897, 0.5411, 0.0813], ["O", 0.8976, 0.2411, 0.5098], ["O", 0.6192, 0.2045, 0.9343], ["O", 0.6695, 0.7416, 0.1598], ["O", 0.6957, 0.8837, 0.7514]]}, "structure_after_r2scan": {"lattice_angstrom": [[10.981, -0.043, 0.182], [-0.043, 11.485, -0.085], [0.182, -0.085, 11.061]], "sites_fractional": [["O", 0.4096, 0.5996, 0.5463], ["Al", 0.2814, 0.8598, 0.2397], ["Y", 0.4236, 0.3898, 0.2287], ["Y", 0.5974, 0.5704, 0.4238], ["Al", 0.3476, 0.4655, 0.497], ["Al", 0.0809, 0.0413, 0.2054], ["O", 0.3286, 0.4889, 0.0794], ["O", 0.267, 0.4682, 0.3588], ["O", 0.4484, 0.0736, 0.0428], ["O", 0.4774, 0.0754, 0.4749], ["O", 0.2854, 0.2473, 0.1898], ["O", 0.5324, 0.5856, 0.9563], ["Y", 0.3558, 0.7969, 0.5279], ["Y", 0.4147, 0.0663, 0.2813], ["O", 0.8663, 0.7401, 0.5496], ["Y", 0.1924, 0.291, 0.7677], ["Al", 0.4851, 0.1238, 0.8812], ["Y", 0.9847, 0.0023, 0.9333], ["Al", 0.7264, 0.8194, 0.8843], ["Al", 0.5847, 0.0974, 0.5854], ["O", 0.7673, 0.2758, 0.723], ["O", 0.2913, 0.4594, 0.8351], ["O", 0.0583, 0.1282, 0.0801], ["O", 0.2239, 0.9821, 0.1621], ["O", 0.2609, 0.7123, 0.2516], ["Al", 0.6012, 0.8602, 0.2699], ["Y", 0.842, 0.3562, 0.3727], ["O", 0.5223, 0.2292, 0.2933], ["O", 0.138, 0.8542, 0.8819], ["Y", 0.1562, 0.3056, 0.3329], ["O", 0.5283, 0.5525, 0.24], ["O", 0.6483, 0.6514, 0.6007], ["Y", 0.9571, 0.6922, 0.9158], ["O", 0.5454, 0.0687, 0.7375], ["O", 0.2826, 0.9275, 0.3848], ["Y", 0.4324, 0.6651, 0.1238], ["O", 0.7259, 0.0371, 0.5445], ["Y", 0.88, 0.0981, 0.6628], ["Y", 0.6924, 0.8329, 0.5435], ["O", 0.2546, 0.403, 0.6054], ["O", 0.9553, 0.9519, 0.7529], ["O", 0.7704, 0.5094, 0.2746], ["O", 0.0745, 0.1282, 0.335], ["Y", 0.0253, 0.8271, 0.6175], ["Y", 0.9532, 0.2891, 0.0613], ["O", 0.9554, 0.9511, 0.2104], ["O", 0.8784, 0.1595, 0.904], ["O", 0.005, 0.6621, 0.7309], ["O", 0.3388, 0.7898, 0.0078], ["Y", 0.1354, 0.6114, 0.3633], ["Y", 0.6426, 0.1843, 0.1362], ["O", 0.8187, 0.2144, 0.2297], ["O", 0.2241, 0.9321, 0.6409], ["O", 0.0839, 0.1993, 0.625], ["Y", 0.1749, 0.5632, 0.6943], ["Al", 0.9155, 0.5449, 0.2082], ["O", 0.6125, 0.0158, 0.2334], ["Al", 0.4374, 0.9147, 0.0157], ["Y", 0.8473, 0.7929, 0.1906], ["O", 0.4392, 0.8758, 0.1856], ["O", 0.9819, 0.9869, 0.5098], ["O", 0.7388, 0.4443, 0.531], ["Y", 0.5034, 0.6317, 0.7391], ["O", 0.5617, 0.3637, 0.0866], ["O", 0.026, 0.4133, 0.713], ["O", 0.5739, 0.4443, 0.7417], ["O", 0.7687, 0.6743, 0.841], ["O", 0.9995, 0.4149, 0.2136], ["O", 0.3037, 0.2132, 0.4323], ["O", 0.9753, 0.6676, 0.2768], ["Al", 0.2126, 0.4779, 0.9764], ["Y", 0.8264, 0.593, 0.6579], ["Al", 0.0003, 0.326, 0.5837], ["Y", 0.4727, 0.4019, 0.9135], ["O", 0.1335, 0.3409, 0.9719], ["O", 0.3842, 0.9677, 0.8578], ["O", 0.7922, 0.3697, 0.986], ["O", 0.7537, 0.8742, 0.3463], ["O", 0.1697, 0.6955, 0.5318], ["O", 0.3722, 0.2315, 0.8708], ["O", 0.4796, 0.4004, 0.4373], ["O", 0.5746, 0.2488, 0.5708], ["O", 0.1642, 0.0922, 0.8498], ["Al", 0.7599, 0.2593, 0.8784], ["Al", 0.2385, 0.7373, 0.9042], ["Al", 0.4672, 0.2407, 0.4513], ["Y", 0.1735, 0.0648, 0.5019], ["O", 0.5738, 0.8683, 0.9319], ["O", 0.4941, 0.8263, 0.6612], ["O", 0.3066, 0.6957, 0.7666], ["O", 0.0218, 0.417, 0.4553], ["O", 0.8522, 0.8517, 0.9817], ["O", 0.8736, 0.6052, 0.0724], ["Al", 0.5416, 0.9178, 0.7766], ["Al", 0.2319, 0.9616, 0.7972], ["O", 0.1436, 0.6164, 0.9527], ["O", 0.5361, 0.7854, 0.4034], ["Al", 0.6618, 0.3564, 0.6412], ["Y", 0.8539, 0.0491, 0.3687], ["Y", 0.2521, 0.1602, 0.0241], ["Y", 0.6805, 0.5287, 0.0826], ["O", 0.8875, 0.2302, 0.5075], ["O", 0.6193, 0.1981, 0.9258], ["O", 0.6516, 0.749, 0.1611], ["O", 0.7038, 0.8898, 0.7468]]}, "run_times": ["r²SCAN and HSE06 on the channel's crystal in our DFT code (8 atoms): 26 s on 16 vCPUs (Intel Xeon).", "melt, quench and vibrations of the glass with PET-MAD, 6 runs (105 atoms): 1,989 to 2,184 s each on 4 vCPUs (AMD EPYC).", "r²SCAN relaxation of the glass in our DFT code, 6 runs (105 atoms): 94 to 702 s each on 16 vCPUs (AMD EPYC, Intel Xeon).", "levels of the glass in our DFT code, once with HSE06 and twice with dielectric-dependent PBE0, 6 runs (105 atoms): 182 to 399 s each on 16 vCPUs (AMD EPYC, Intel Xeon).", "melt and quench of the insulator on the channel with PET-MAD, 10 runs (224 atoms): 549 to 5,176 s each on 16 vCPUs (AMD EPYC, Intel Xeon).", "r²SCAN relaxation of the stack in our DFT code, 10 runs (224 atoms): 84 to 418 s each on 16 vCPUs (AMD EPYC, Intel Xeon)."]}